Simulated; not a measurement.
{"formula": "SrCoZn", "space_group": "Imma", "property": "plasma frequency and Fermi velocity", "method": {"name": "r²SCAN", "program": "The DFT code and BoltzTraP2 26.3.1", "known_error": "In our tests on 28 metals, its plasma frequencies missed the measured ones by 13% in the median and were mostly too high, most of all in the magnets Fe and FeSn, at 1.7 and 2.6 times the measured."}, "notes": ["BoltzTraP2 interpolated the bands from 268 irreducible k-points. The sums over the Fermi surface are at 300 K, without spin–orbit coupling. The plasma frequency is Drude's, unscreened. All electrons are taken to have one mean free path λ, which isn't calculated. Correlations that make electrons heavier are left out.", "These are the figures of the magnetic order that is given, and can change much with that order.", "The remaining notes are on the crystal's structure and ground state.", "r²SCAN puts the magnetic metals Cr, Fe and Co too low in energy beside many of their compounds, so one that has been made can seem unstable, most of all where that element is among its competing phases.", "r²SCAN can give a metal moments that are too large, or that the real one lacks, and can choose the wrong order."], "structure": {"cell": {"a": 5.283, "b": 5.59, "c": 8.099}, "sites": [["Sr", "4e", 0, 0.25, 0.6232], ["Co", "4c", 0.25, 0.25, 0.25], ["Zn", "4a", 0, 0, 0]], "relaxed_in": "r²SCAN", "starting_structure": "a guess, made by putting other elements into a known structure and scaling its cell"}, "values": {"plasma_frequency_eV": 3.65, "rms_fermi_velocity_1e5_m_per_s": 5.22, "resistivity_times_mean_free_path_1e-16_ohm_m2": 20.7, "lowest_plasma_frequency_eV": 2.89, "highest_plasma_frequency_eV": 4.14, "resistivity_times_mean_free_path_along_best_axis_1e-16_ohm_m2": 16.7, "resistivity_times_mean_free_path_along_worst_axis_1e-16_ohm_m2": 32.5, "spin_polarisation_of_current_percent": 51}, "ground_state": {"method": "r²SCAN", "program": "dft", "energy_above_hull_meV_per_atom": 298, "magnetic_order": "ferromagnetic"}, "notes_on_the_results": {"notes": ["The plasma frequency is 4.14 eV along b, 3.80 along a and 2.89 along c, with a root mean square of 3.65.", "The resistivity times λ is 16.7 × 10⁻¹⁶ Ω m² along b, 18.4 along a and 32.5 along c, with a harmonic mean of 20.7.", "The mean plasma frequency is 3.17 eV for the majority spin and 1.80 eV for the minority spin, which add in squares. In these sums the two spins have 0.21 and 0.16 states per eV and atom, with root-mean-square velocities of 6.07 and 3.89 × 10⁵ m/s. With one relaxation time, the current's spin polarisation is 51%, in favour of the majority spin."]}, "run_times": {"this_property": ["r²SCAN single point with band energies, 3 runs (6 atoms, 1,024 k-points, spin-polarised): from 18 s (bands at 102 k-points) to 26 s (bands at 268 k-points) on 16 vCPUs (AMD EPYC), summing to 69 s.", "BoltzTraP2, band interpolation and Boltzmann transport, 2 runs (6 atoms, 11 bands): 14 s (102 irreducible k-points) and 14 s (268 irreducible k-points) on 4 vCPUs (Intel Xeon).", "Together these used 20 vCPU-minutes."]}}